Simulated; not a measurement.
{"formula": "Sc5Si2Te2", "space_group": "Cmce", "property": "orbital make-up of the electronic states", "method": {"name": "r²SCAN, with Löwdin's projections of the states", "program": "our DFT code", "known_error": "In our tests on 61 crystals, our DFT code and VASP agreed within 0.05 eV on a centre and 1 point on a share nine times in ten, but another choice of orbitals often changes a share by 10 to 60% of itself, and typically moves a centre by 0.1 eV, or by 0.3 for an early metal's d and 0.7 for a metal's p."}, "notes": ["Our DFT code projects the states on free atoms' orbitals, made orthogonal by Löwdin's method, and our own script averages over energy, so counts and shares are approximate.", "A shell's centre is the mean energy of the middle 80% of its filled states, over all its element's atoms, and its marks are the means around their 10% and 90% points. Its count includes its share of the bonds, so a formally empty shell has one too.", "Energies are from the Fermi level, and states are counted down to −17 eV. A shell may have gaps between its marks, so its centre is a mean and needn't be a level. Weight in a distant band can pull a mark far out, and the centre too.", "Densities of states are of both spins, and are converged to about 5%, except beside narrow peaks and in dips. Those at the Fermi level are averaged over about 0.1 eV, so beside a steep edge they take in its tail.", "The rest of the states lies in shells that aren't named, such as most elements' outer s, or in no orbital, as between the atoms. Most metals' empty p shells aren't projected on, so their neighbours' counts and shares take in part of that weight.", "The d shell of Sc is wide enough to take in part of the neighbours' states, so its weight in the filled states and at the Fermi level can be too high.", "These states are calculated without spin–orbit coupling, which would split Te 5p.", "The remaining notes are on the crystal's structure and ground state.", "r²SCAN can give a metal moments that are too large, or that the real one lacks, and can choose the wrong order."], "structure": {"cell": {"a": 14.37, "b": 7.334, "c": 7.324}, "sites": [["Sc", "4a", 0, 0, 0], ["Sc", "16g", 0.1217, 0.1647, 0.3331], ["Si", "8f", 0, 0.1297, 0.6278], ["Te", "8d", 0.2063, 0, 0]], "relaxed_in": "r²SCAN", "starting_structure": "a calculated one from the Alexandria database"}, "values": {"filled_shells": {"Sc 3d": {"electrons_per_atom": 2.0, "centre_eV": -2.1, "lower_mark_eV": -6.1, "upper_mark_eV": -0.2}, "Si 3p": {"electrons_per_atom": 3.3, "centre_eV": -2.83, "lower_mark_eV": -5.3, "upper_mark_eV": -1.6}, "Te 5s": {"electrons_per_atom": 1.7, "centre_eV": -12.72, "lower_mark_eV": -13.2, "upper_mark_eV": -11.3}, "Te 5p": {"electrons_per_atom": 4.6, "centre_eV": -4.39, "lower_mark_eV": -5.7, "upper_mark_eV": -2.7}}, "states_at_the_fermi_level_per_eV_per_atom": 0.61, "mean_states_per_eV_per_atom_in_ranges_from_the_fermi_level": {"−1.5 to 0 eV": 0.37, "−0.3 to 0 eV": 0.62, "0 to 0.3 eV": 0.7, "0 to 1.5 eV": 0.78}, "shares_at_the_fermi_level_percent": {"Sc 3d": 84, "Si 3p": 3, "Te 5p": 2, "the rest": 11}, "states_at_the_fermi_level_per_eV_per_atom_of_its_element": {"Sc 3d": 0.92, "Si 3p": 0.09, "Te 5s": 0.008, "Te 5p": 0.048}}, "ground_state": {"method": "r²SCAN", "program": "our DFT code", "energy_above_hull_meV_per_atom": 1, "magnetic_order": "ferromagnetic"}, "notes_on_the_results": {"notes": ["Within 1.5 eV of the Fermi level the density of states, per eV and atom and averaged over about 0.1 eV, is highest (0.95) at the upper end of that range. Unaveraged, it is under 0.002, as in a gap or a very light band, from about −1.63 to −1.18 eV."]}, "run_times": {"this_property": ["Our DFT code, r²SCAN single point with density of states (18 atoms, 180 k-points, 900-point k-mesh for the density of states, spin-polarised): 95 s on 16 vCPUs (AMD EPYC)."]}}